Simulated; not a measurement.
{"formula": "CuPdO2", "space_group": "Pmna", "property": "band gap", "method": {"name": "HSE06, without phonons or spin–orbit coupling", "program": "our DFT code", "known_error": "In our tests on nine magnetic oxides of copper, HSE06's gap was always wider than the measured one, by 1.4 eV on average."}, "notes": ["Whether the gap is direct is judged in the zone of the magnetic cell, which is twice as large as the crystal's primitive cell and folds its bands.", "Excitations within a partly filled d shell can absorb light far below this gap.", "The remaining notes are on the crystal's structure and ground state.", "r²SCAN can choose the wrong magnetic order, or give one to a crystal that really has none."], "caution": "The crystal's structure or ground state is in some doubt; see the notes after the results.", "values": {"band_gap_eV": 2.92, "gap_type": "indirect", "least_direct_gap_eV": 3.14, "sizes_of_the_largest_moments_within_atomic_spheres_μB": {"Cu": 0.72}}, "structure": {"cell": {"a": 5.247, "b": 4.184, "c": 4.214}, "sites": [["Cu", "2a", 0, 0, 0], ["Pd", "2c", 0.5, 0.5, 0], ["O", "4g", 0.25, 0.2333, 0.25]], "relaxed_in": "r²SCAN", "starting_structure": "a calculated one from the Materials Project"}, "ground_state": {"method": "r²SCAN", "program": "our DFT code", "energy_above_hull_meV_per_atom": 0, "band_gap_eV": 0.94, "magnetic_order": "antiferromagnetic"}, "notes_on_the_results": {"notes": ["The remaining notes are on the crystal's structure and ground state.", "Only estimates put some other structures of this formula higher, so one may still be lower. They rest partly on a stored DFT result in VASP's r²SCAN, shifted by a fit to the scale of our DFT code's r²SCAN, and partly on a structure that a learned potential relaxed, and DFT didn't."]}, "run_times": {"this_property": ["Our DFT code, HSE06 single point with band energies (16 atoms, 54 k-points, bands at 11 k-points, spin-polarised): 66 s on 16 vCPUs (AMD EPYC)."]}}